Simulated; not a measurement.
{"formula": "Mn2SnCl6", "space_group": "P-31m", "property": "band gap", "method": {"name": "HSE06, without phonons or spin–orbit coupling, but for the values that name the coupling", "program": "dft"}, "notes": ["Whether the gap is direct is judged in the zone of the magnetic cell, which is twice as large as the crystal's primitive cell and folds its bands.", "Excitations within a partly filled d shell can absorb light far below this gap.", "That is with the moments along c, and is only an estimate, since a magnet's band edges may be other states in the two methods.", "The remaining notes are on the crystal's structure and ground state.", "r²SCAN+U+rVV10 can choose the wrong magnetic order, or give one to a crystal that really has none."], "values": {"band_gap_eV": 4.07, "gap_type": "direct", "least_direct_gap_eV": 4.07, "band_gap_with_spin_orbit_eV": 3.89, "sizes_of_the_largest_moments_within_atomic_spheres_μB": {"Mn": 4.49}}, "structure": {"cell": {"a": 6.511, "c": 6.088}, "sites": [["Mn", "2c", "1/3", "2/3", 0], ["Sn", "1b", 0, 0, 0.5], ["Cl", "6k", 0.3598, 0, 0.2351]], "relaxed_in": "r²SCAN+U+rVV10 (U = 1.7 eV on Mn)", "starting_structure": "a calculated one from the Alexandria database"}, "ground_state": {"method": "r²SCAN+U+rVV10", "program": "dft", "energy_above_hull_meV_per_atom": 22, "band_gap_eV": 3.48, "band_gap_with_spin_orbit_eV": 3.3, "magnetic_order": "antiferromagnetic"}, "notes_on_the_results": {"notes": ["The gap with spin–orbit coupling is HSE06's, less the 0.18 eV that the coupling takes from the gap in r²SCAN+U+rVV10 on this structure."], "on_the_method": {"known_error": "We have no test on such salts of divalent manganese, and in our tests on ten ionic halides without moments, to which it gave 4 to 6 eV, HSE06 was 1.1 to 2.6 eV narrower than the measured band gap."}}, "run_times": {"this_property": ["HSE06 single point with band energies (18 atoms, 18 k-points, bands at 6 k-points, spin-polarised): 69 s on 16 vCPUs (Intel Xeon)."]}}